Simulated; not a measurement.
{"formula": "Li2CaRuF8", "space_group": "Cmmm", "property": "effective masses", "method": {"name": "r²SCAN without spin–orbit coupling or phonons, as the bare bands' conductivity masses, averaged over each edge's carriers at 300 K", "program": "The DFT code and BoltzTraP2 26.3.1"}, "notes": ["A carrier's mass is the harmonic mean over directions.", "The distance to the next band is the least at one k-point, among the states within 0.1 eV of the edge.", "The moments are held in their order, which a real crystal may have lost at 300 K. Another order, even of nearly the same energy, can halve or double a heavy mass.", "Values are capped at 50 mₑ. A heavier mass is only rough, and the interpolation's noise can make it far too light.", "The remaining notes are on the crystal's structure and ground state.", "r²SCAN can choose the wrong magnetic order, or give one to a crystal that really has none."], "caution": "Some of these results are doubtful; see the notes after them.", "structure": {"cell": {"a": 6.351, "b": 6.893, "c": 6.761}, "sites": [["Li", "4k", 0, 0, 0.2076], ["Ca", "2b", 0.5, 0, 0], ["Ru", "2c", 0.5, 0, 0.5], ["F", "4i", 0, 0.1844, 0], ["F", "4j", 0, 0.2293, 0.5], ["F", "8o", 0.2947, 0, 0.283]], "relaxed_in": "r²SCAN", "starting_structure": "a calculated one from the Alexandria database"}, "values": {"electron_mass_mₑ": "over 50", "electron_masses_by_direction_mₑ": {"along b": "over 50", "along c": "over 50", "along a": "over 50"}, "electron_density_of_states_mass_mₑ": 31, "effective_density_of_conduction_states_at_300_K_per_cm3": 4.4e+21, "distance_to_the_next_conduction_band_of_its_spin_eV": 0.08, "hole_mass_mₑ": "over 50", "hole_masses_by_direction_mₑ": {"along a": "over 50", "along c": "over 50", "along b": "over 50"}, "hole_density_of_states_mass_mₑ": 38, "effective_density_of_valence_states_at_300_K_per_cm3": 5.8e+21, "distance_to_the_next_valence_band_of_its_spin_eV": 0.73}, "ground_state": {"method": "r²SCAN", "program": "dft", "energy_above_hull_meV_per_atom": 68, "magnetic_order": "antiferromagnetic"}, "notes_on_the_results": {"notes": ["Electrons: 61 mₑ along b, 810 along c and 2700 along a, with a harmonic mean of 170. Their density-of-states mass, with all bands and valleys, is 31.2 mₑ. At the edge's own wavevector, the next band of its spin lies 0.10 eV higher. Among the states within 0.1 eV of the edge, that vertical distance falls to about 0.08 eV.", "Holes: 1200 mₑ along a, 2900 along c and 4000 along b, with a harmonic mean of 2100. Their density-of-states mass, with all bands and valleys, is 37.8 mₑ. At the edge's own wavevector, the next band of its spin lies 0.74 eV lower. Among the states within 0.1 eV of the edge, that vertical distance falls to about 0.73 eV.", "The gap of these bands, 1.12 eV, is well under HSE06's, 2.99, so their edges may be other states than the real ones, or have other shapes.", "The magnetic cell is twice as large as the crystal's primitive cell. That folds the bands, so the next band can be the same one, brought from another wavevector.", "The remaining notes are on the crystal's structure and ground state.", "Without a U, the gap in r²SCAN of a compound with moments on an open d shell can be several times too narrow.", "The ground state leaves out spin–orbit coupling, which is strong on Ru, and can change or remove the moments, and with them the order and any gap."], "on_the_method": {"known_error": "We have no test on magnets or on bands as narrow as its electrons' and holes', whose masses depend strongly on the functional, and whose real carriers often hop as small polarons."}}, "run_times": {"this_property": ["r²SCAN single point with band energies, 5 runs (24 atoms, 128 k-points, spin-polarised): from 22 s (bands at 1 k-point) to 2.5 min (bands at 320 k-points) on 16 vCPUs (Intel Xeon), summing to 5.7 min.", "BoltzTraP2, band interpolation and Boltzmann transport (24 atoms, 6 bands, 40 irreducible k-points): 4 s on 4 vCPUs (Intel Xeon).", "Together these used 91 vCPU-minutes."]}}